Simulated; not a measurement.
{"material": "amorphous Si₄₀B₃₄Al₂₆ oxide", "family": "silicate glasses and oxynitrides", "design": {"base": "Si", "second": "B", "second_percent": 34, "third": "Al", "third_percent": 26, "fourth": null, "fourth_percent": 0, "nitrogen": 0}, "nominal_atomic_percent": {"Al": 9.63, "B": 12.59, "O": 62.96, "Si": 14.81}, "method": "One cell of this glass, which learned potentials quenched from the melt and DFT then relaxed. One cell's values scatter about the glass's. Springs kept the hot anions from pairing. So fast a quench leaves more disorder than a real glass has, and the composition may really crystallise or unmix. VASP then calculated the cells in r²SCAN+rVV10 at one k-point, without spin. A cell counts as relaxed if no force is over 0.15 eV/Å. A learned potential proposes how the ions follow a strain or a field, and directions in which it slides are pinned. That can leave one cell's modulus a fifth too high. The moduli are Voigt's averages, an upper bound. Neighbours are counted within 1.32 times the cation's usual distance to its three nearest anions, and their means are over the cations. The mean bond length averages each kind of bond's median. The formation energy is from the elements' crystals and molecules, whose runs had their own cutoff and k-meshes, with no correction. The electrons' responses are plain r²SCAN's. The spectrum is of independent electrons on a finer mesh, with the empty bands raised by HSE06's shift. Tauc's line is fitted where α is 30,000 to 200,000 per cm, and no gap is given where it ends well below the cells' lowest transitions. The index is at 633 nm, from ε∞ in a finite field, with that spectrum's dispersion.", "check_against_measurements": {"summary": "Against measurements on dense films and bulk glasses of oxides and oxynitrides, this method's mean error, and its root-mean-square error in a change, were: density 1% low and 5% (45 cases); Young's modulus 18% low and 21% (29 cases); index 1% high and 3% (34 cases); dielectric constant κ 3% low and 37% (76 cases); Tauc gap 13% low and 23% (31 cases, and 1 with no value). Over amorphous materials of all sorts, they were 1% high and 2% for 50 bond lengths, and 1% high and 13% for 53 coordination numbers. No formation energy or thermal conductivity was compared.", "properties": {"density": {"bar": "met", "least_change_taken_as_resolved": "12%"}, "Young's modulus": {"bar": "missed, with an error in a change of 21% (23% among films), against a bar of 11% and 64% for predicting no change", "least_change_taken_as_resolved": "26%"}, "refractive index": {"bar": "missed, with an error in a change of 4.1% among films, against a bar of 3.5% and 19% for predicting no change", "least_change_taken_as_resolved": "7%"}, "dielectric constant κ": {"bar": "missed, with an error in a change of 37% (45% among films), against a bar of 15% and 90% for predicting no change", "least_change_taken_as_resolved": "57%"}, "Tauc gap": {"bar": "missed, with an error in a change of 23%, against a bar of 9% and 39% for predicting no change", "least_change_taken_as_resolved": "26%"}, "mean bond length": {"bar": "missed, with an error in a change of 2.7% among films, against a bar of 2% and 22% for predicting no change", "least_change_taken_as_resolved": "4%"}, "mean coordination number": {"bar": "missed, with an error in a change of 13% (15% among films), against a bar of 10% and 69% for predicting no change", "least_change_taken_as_resolved": "17%"}}}, "atoms_in_the_cell": {"Al": 10, "B": 12, "O": 63, "Si": 15}, "density_g_per_cm3": 2.12, "youngs_modulus_gpa": 56.361, "mean_coordination": 3.73, "mean_bond_length_angstrom": 1.599, "formation_energy_ev_per_atom": -2.866, "static_dielectric_constant": 3.951, "refractive_index": 1.468, "tauc_gap_ev": 7.209, "bulk_modulus_gpa": 33.706, "shear_modulus_gpa": 23.074, "electronic_dielectric_constant": 2.133, "hse06_gap_between_levels_at_gamma_ev": 6.466, "failures": [], "structure_from_the_learned_potential": {"cubic_cell_side_angstrom": 11.275, "positions_angstrom": {"Al": [[8.574, 0.302, 6.552], [4.815, 6.635, 3.592], [6.968, 2.885, 6.331], [10.179, 10.09, 11.03], [9.148, 5.898, 6.821], [4.482, 9.367, 3.645], [3.567, 6.99, 6.03], [0.871, 7.782, 0.988], [8.06, 9.703, 9.297], [1.581, 10.328, 10.477]], "B": [[6.169, 5.743, 7.563], [1.816, 9.129, 3.028], [3.323, 4.365, 4.47], [5.603, 8.338, 1.12], [6.163, 4.27, 8.785], [10.072, 6.01, 11.257], [7.84, 0.763, 11.105], [2.343, 1.168, 4.966], [10.478, 2.661, 3.052], [7.025, 9.231, 7.435], [4.374, 2.265, 5.682], [8.509, 1.305, 2.056]], "O": [[8.667, 1.434, 0.689], [1.114, 0.713, 5.358], [10.287, 3.767, 3.791], [9.169, 5.179, 0.589], [0.858, 8.383, 2.713], [7.367, 6.314, 6.923], [6.691, 8.779, 6.194], [2.305, 9.525, 9.141], [6.651, 5.842, 0.97], [11.117, 6.485, 0.664], [3.304, 1.419, 5.882], [9.782, 6.374, 9.967], [5.676, 3.373, 0.868], [7.753, 0.274, 5.084], [2.587, 1.377, 3.64], [8.273, 1.971, 7.283], [5.584, 1.903, 6.098], [9.366, 5.765, 5.133], [3.2, 7.048, 9.497], [10.226, 2.315, 9.111], [10.248, 11.24, 6.707], [5.018, 8.135, 2.411], [8.075, 4.849, 2.927], [0.651, 7.57, 9.05], [9.259, 4.411, 7.717], [2.348, 3.969, 3.603], [2.537, 0.169, 0.089], [0.426, 2.395, 2.516], [2.46, 7.673, 7.105], [3.453, 5.742, 4.755], [5.535, 10.666, 3.851], [8.551, 7.309, 2.048], [8.43, 10.992, 10.409], [6.215, 4.198, 7.366], [1.011, 1.025, 8.046], [10.771, 2.503, 6.554], [11.269, 0.068, 10.226], [9.658, 8.977, 9.615], [4.727, 5.226, 2.594], [7.858, 9.508, 3.389], [9.784, 7.332, 7.531], [5.171, 6.556, 6.801], [6.264, 3.212, 9.567], [2.808, 9.851, 3.31], [1.403, 2.298, 10.314], [6.531, 1.078, 10.907], [4.097, 2.072, 10.47], [2.711, 2.584, 1.321], [4.212, 8.047, 4.771], [6.836, 8.632, 8.631], [7.791, 10.4, 7.625], [4.16, 3.538, 5.158], [6.811, 8.964, 1.003], [4.232, 5.451, 0.024], [9.454, 1.763, 2.897], [6.053, 5.614, 8.971], [6.395, 6.692, 4.391], [4.932, 8.001, 0.008], [0.503, 9.277, 0.13], [2.528, 7.403, 0.77], [9.36, 9.674, 1.216], [7.399, 0.653, 2.497], [7.908, 3.56, 5.11]], "Si": [[7.122, 10.928, 3.764], [5.303, 4.941, 1.134], [2.678, 1.758, 11.202], [3.685, 6.962, 11.032], [0.184, 1.006, 6.639], [5.619, 2.427, 10.838], [8.123, 5.797, 1.651], [2.173, 7.996, 8.66], [2.005, 2.61, 2.766], [6.449, 7.213, 5.863], [8.898, 4.495, 4.273], [10.331, 7.541, 9.003], [0.311, 1.489, 9.441], [8.182, 8.876, 1.938], [9.652, 2.885, 7.679]]}}, "structure_relaxed_by_dft": {"cubic_cell_side_angstrom": 11.273, "positions_angstrom": {"Al": [[8.555, 0.306, 6.556], [4.815, 6.633, 3.592], [6.971, 2.899, 6.332], [10.179, 10.081, 11.026], [9.14, 5.911, 6.815], [4.483, 9.363, 3.646], [3.556, 6.991, 6.025], [0.872, 7.771, 0.999], [8.064, 9.701, 9.294], [1.582, 10.315, 10.486]], "B": [[6.17, 5.752, 7.558], [1.8, 9.14, 3.046], [3.317, 4.37, 4.464], [5.598, 8.33, 1.123], [6.159, 4.291, 8.791], [10.065, 6.003, 11.257], [7.859, 0.771, 11.095], [2.342, 1.166, 4.965], [10.476, 2.674, 3.053], [7.006, 9.232, 7.445], [4.372, 2.27, 5.682], [8.519, 1.301, 2.055]], "O": [[8.684, 1.438, 0.688], [1.109, 0.715, 5.352], [10.293, 3.793, 3.784], [9.161, 5.164, 0.59], [0.85, 8.393, 2.712], [7.366, 6.327, 6.912], [6.674, 8.788, 6.198], [2.304, 9.521, 9.144], [6.644, 5.837, 0.967], [11.11, 6.484, 0.663], [3.303, 1.418, 5.886], [9.769, 6.37, 9.964], [5.676, 3.362, 0.871], [7.758, 0.276, 5.077], [2.591, 1.383, 3.638], [8.268, 1.98, 7.283], [5.593, 1.915, 6.086], [9.362, 5.789, 5.126], [3.197, 7.037, 9.496], [10.228, 2.315, 9.106], [10.229, 11.239, 6.702], [5.003, 8.128, 2.411], [8.061, 4.841, 2.928], [0.65, 7.555, 9.056], [9.266, 4.421, 7.703], [2.35, 3.974, 3.586], [2.533, 0.157, 0.108], [0.426, 2.384, 2.524], [2.447, 7.665, 7.104], [3.445, 5.748, 4.752], [5.544, 10.656, 3.844], [8.549, 7.296, 2.043], [8.444, 10.989, 10.403], [6.223, 4.214, 7.364], [1.004, 1.015, 8.036], [10.768, 2.504, 6.548], [11.27, 0.059, 10.223], [9.659, 8.971, 9.615], [4.731, 5.219, 2.603], [7.872, 9.488, 3.404], [9.783, 7.337, 7.529], [5.162, 6.556, 6.791], [6.252, 3.231, 9.568], [2.803, 9.847, 3.328], [1.415, 2.281, 10.303], [6.553, 1.091, 10.889], [4.103, 2.052, 10.465], [2.715, 2.582, 1.316], [4.227, 8.05, 4.783], [6.833, 8.63, 8.645], [7.786, 10.404, 7.632], [4.15, 3.544, 5.159], [6.809, 8.955, 1.02], [4.228, 5.436, 0.026], [9.439, 1.79, 2.906], [6.056, 5.64, 8.971], [6.399, 6.691, 4.384], [4.933, 7.988, 0.005], [0.503, 9.266, 0.134], [2.529, 7.395, 0.773], [9.354, 9.672, 1.213], [7.419, 0.62, 2.483], [7.928, 3.575, 5.127]], "Si": [[7.132, 10.913, 3.762], [5.301, 4.929, 1.139], [2.686, 1.745, 11.202], [3.686, 6.949, 11.031], [0.175, 1.0, 6.63], [5.622, 2.424, 10.831], [8.115, 5.786, 1.649], [2.17, 7.989, 8.662], [2.006, 2.61, 2.758], [6.438, 7.224, 5.854], [8.901, 4.512, 4.269], [10.328, 7.537, 9.004], [0.312, 1.479, 9.436], [8.186, 8.866, 1.943], [9.649, 2.89, 7.674]]}}, "run_times": ["melt and quench on the learned potential PET-MAD-S 1.6 (with VASP's single points, to correct its pressure), 5 runs (97 to 100 atoms): 6,569 to 6,864 s each on 4 vCPUs (AMD EPYC).", "r²SCAN+rVV10 relaxation in VASP, 6 runs (97 to 100 atoms): 281 to 772 s each on 16 vCPUs (AMD EPYC, Intel Xeon).", "r²SCAN response to a field in VASP, 4 runs (97 to 100 atoms): 656 to 1,425 s each on 16 vCPUs (AMD EPYC, Intel Xeon).", "r²SCAN response to a field in VASP (again, by damped steps, as the Born charges had missed their sum rule), 2 runs (100 atoms): 1,183 to 1,751 s each on 16 vCPUs (AMD EPYC, Intel Xeon).", "r²SCAN+rVV10 force constants in VASP, 4 runs (97 to 100 atoms): 371 to 687 s each on 16 vCPUs (AMD EPYC, Intel Xeon).", "r²SCAN+rVV10 elastic constants in VASP, 6 runs (97 to 100 atoms): 730 to 1,445 s each on 16 vCPUs (AMD EPYC, Intel Xeon).", "HSE06 levels in VASP, 4 runs (97 to 100 atoms): 121 to 196 s each on 16 vCPUs (AMD EPYC, Intel Xeon).", "r²SCAN optical spectrum in VASP, 4 runs (97 to 100 atoms): 513 to 1,190 s each on 16 vCPUs (AMD EPYC).", "melt and quench on the learned potential PET-MAD-S 1.6 (97 atoms): 5,557 s on 4 vCPUs (AMD EPYC)."]}